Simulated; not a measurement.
{"formula": "Ti3NbCo", "space_group": "C2/m", "property": "relaxed structure and formation energy", "method": {"name": "r²SCAN", "program": "dft", "known_error": "On magnetic metals in our tests, it missed measured formation enthalpies by 0.08 eV per atom and volumes by 2% on average. Its competing phases and elements may have used any of our builds. Put on one zero, their energies agreed within 0.13 meV per atom in nine of ten, but about one magnetic run in fifty ended in another state."}, "notes": ["A learned potential took the relaxation's first steps, and DFT finished it. No distortion of lower symmetry was looked for, except any that an order of spins or orbitals brings, so the crystal may be unstable against one.", "The hull is built from a list of measured and predicted phases of these elements, in the same method. Most of those were relaxed by a learned potential and then loosely by DFT, which in a few left the potential's cell as it was.", "In our tests the cohesive energies of 22 transition metals missed by 0.4 eV per atom on average, and a compound carries its elements' errors in proportion.", "The states at the Fermi level are averaged over about 0.1 eV.", "A label such as Ti1 counts that element's sites, in the structure's order.", "The formation energy is relative to ω-Ti (lower in r²SCAN than its usual form), bcc Nb and ferromagnetic fcc Co (lower in r²SCAN than its usual form).", "Our list of phases has no other structure of this formula, so none was compared.", "r²SCAN puts the magnetic metals Cr, Fe and Co too low in energy beside many of their compounds, so one that has been made can seem unstable, most of all where that element is among its competing phases. In our tests, the formation energies of CoSb, Co₂P, Zr₂Co, HfCo₂, FeGe, FeSi and Cr₃Si lay about 0.1 to 0.2 eV per atom above measured ones, but those of Pt's alloys with Cr or Fe (CrPt₃, FePt, FePt₃ and Fe₃Pt) lay about as far below.", "r²SCAN can give a metal moments that are too large, or that the real one lacks, and can choose the wrong order."], "values": {"formation_energy_eV_per_atom": -0.098, "energy_above_hull_meV_per_atom": 65, "cohesive_energy_eV_per_atom": 5.14, "band_gap_eV": 0.0, "states_at_fermi_level_per_eV_per_atom": 1.0, "unenhanced_sommerfeld_coefficient_mJ_per_K2_per_mol_of_atoms": 2.35, "density_g_per_cm3": 6.22, "volume_Å3_per_atom": 15.77, "magnetic_order": "ferromagnetic", "kind_of_order_is_decided_in_this_method": true, "net_moment_μB_per_formula_unit": 0.53, "dimensions_of_bonding": 3, "is_polar": false, "nearest_neighbours_Å": {"Ti–Co": 2.56, "Ti–Nb": 2.79}, "neighbours": {"Ti1": "4 Co (2 at 2.58 and 2 at 2.64 Å), 4 Nb (2 at 2.84 and 2 at 2.92 Å) and 5 Ti at 2.93 to 3.07 Å", "Ti2": "2 Co at 2.56 Å, 8 Ti at 2.72 to 3.02 Å and 2 Nb at 2.79 Å", "Ti3": "2 Co at 2.62 Å, 3 Nb (2 at 2.84 and 1 at 3.08 Å) and 8 Ti at 2.91 to 3.07 Å", "Nb": "9 Ti at 2.79 to 3.08 Å and 3 Nb (2 at 3.02 and 1 at 3.11 Å)", "Co": "8 Ti at 2.56 to 2.64 Å and 3 Co (2 at 3.02 and 1 at 3.04 Å)"}, "shortest_distances_of_other_pairs_Å": {"Nb–Co": 3.31}, "lowest_mixture_of_other_formulas": [{"formula": "TiCo", "space_group": "Pm-3m", "share_of_atoms": 0.4, "formation_energy_eV_per_atom": -0.408, "structure_is_from": "the Materials Project"}, {"formula": "Ti", "share_of_atoms": 0.4}, {"formula": "Nb", "share_of_atoms": 0.2}], "energy_above_that_mixture_meV_per_atom": 65}, "structure": {"cell": {"a": 15.87, "b": 3.021, "c": 6.758, "beta": 103.17}, "sites": [["Ti", "4i", 0.0018, 0, 0.2209], ["Ti", "4i", 0.1878, 0, 0.878], ["Ti", "4i", 0.2002, 0, 0.327], ["Nb", "4i", 0.3995, 0, 0.4521], ["Co", "4i", 0.4017, 0, 0.9433]], "relaxed_in": "r²SCAN", "before_relaxation": {"source": "a calculated one from the Alexandria database", "space_group": "C2/m", "cell": {"a": 15.762, "b": 3.081, "c": 6.603, "beta": 102.52}, "sites": [["Ti", "4i", 0.0017, 0, 0.2248], ["Ti", "4i", 0.1901, 0, 0.8755], ["Ti", "4i", 0.1982, 0, 0.3287], ["Nb", "4i", 0.3988, 0, 0.4489], ["Co", "4i", 0.4032, 0, 0.9464]]}}, "run_times": {"relaxation_and_ground_state": ["The learned potential PET-OMat, first guess at the structure, which DFT may not use (10 atoms): 11 s on 4 vCPUs (AMD EPYC).", "r²SCAN single point, 2 runs (10 atoms): 19 s (64 k-points, spin-polarised) and 25 s (360 k-points, light settings) on 4 vCPUs (AMD EPYC).", "r²SCAN single point, 21 runs (spin-polarised): from 14 s (10 atoms, 400 k-points, light settings) to 1.7 min (40 atoms, 180 k-points) on 16 vCPUs (AMD EPYC), summing to 13 min.", "r²SCAN relaxation, 3 runs (spin-polarised): from 26 s (10 atoms, 240 k-points, 7 steps) to 4.5 min (40 atoms, 180 k-points, 5 steps) on 16 vCPUs (AMD EPYC), summing to 5.6 min.", "r²SCAN single point with band energies (10 atoms, 720 k-points, bands at 414 k-points, spin-polarised): 42 s on 16 vCPUs (AMD EPYC).", "Together these used 5.3 vCPU-hours."]}}